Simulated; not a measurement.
{"formula": "Pt4B", "space_group": "Ccce", "property": "plasma frequency and Fermi velocity", "method": {"name": "r²SCAN", "program": "The DFT code and BoltzTraP2 26.3.1", "known_error": "In our tests on 28 metals, its plasma frequencies missed the measured ones by 13% in the median and were mostly too high, most of all in the magnets Fe and FeSn, at 1.7 and 2.6 times the measured."}, "notes": ["BoltzTraP2 interpolated the bands from 1664 irreducible k-points. The sums over the Fermi surface are at 300 K, without spin–orbit coupling. The plasma frequency is Drude's, unscreened. All electrons are taken to have one mean free path λ, which isn't calculated. Correlations that make electrons heavier are left out."], "structure": {"origin_choice": 2, "cell": {"a": 5.532, "b": 10.147, "c": 5.092}, "sites": [["Pt", "16i", 0.1285, 0.1193, 0.514], ["B", "4a", 0, 0.25, 0.25]], "relaxed_in": "r²SCAN", "starting_structure": "a calculated one from the Alexandria database"}, "values": {"plasma_frequency_eV": 6.03, "rms_fermi_velocity_1e5_m_per_s": 7.11, "resistivity_times_mean_free_path_1e-16_ohm_m2": 10.2, "lowest_plasma_frequency_eV": 5.79, "highest_plasma_frequency_eV": 6.17, "resistivity_times_mean_free_path_along_best_axis_1e-16_ohm_m2": 9.79, "resistivity_times_mean_free_path_along_worst_axis_1e-16_ohm_m2": 10.7}, "ground_state": {"method": "r²SCAN", "program": "dft", "energy_above_hull_meV_per_atom": 82, "magnetic_order": "none"}, "notes_on_the_results": {"notes": ["The plasma frequency is 6.17 eV along a, 6.14 along c and 5.79 along b, with a root mean square of 6.03. On their own k-mesh, these sums have 0.39 states per eV and atom at the Fermi level.", "The resistivity times λ is 9.79 × 10⁻¹⁶ Ω m² along a, 10.2 along c and 10.7 along b, with a harmonic mean of 10.2.", "The remaining notes are on the crystal's structure and ground state.", "Another structure of this formula, one from our own calculations in space group Pmma, lies 65 meV per atom below the crystal."]}, "run_times": {"this_property": ["r²SCAN single point with band energies (10 atoms, 336 k-points, bands at 92 k-points): 41 s on 4 vCPUs (Intel Xeon).", "r²SCAN single point with band energies, 7 runs (10 atoms, 336 k-points): from 11 s to 46 s (both of those: bands at 320 k-points) on 16 vCPUs, summing to 3.0 min.", "BoltzTraP2, band interpolation and Boltzmann transport, 4 runs (10 atoms, 11 bands): from 11 s (92 irreducible k-points) to 32 s (1,664 irreducible k-points) on 4 vCPUs (AMD EPYC), summing to 70 s.", "Together these used 56 vCPU-minutes."]}}